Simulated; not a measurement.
{"formula": "SrSb2Te4", "space_group": "Cmcm", "property": "relaxed structure and formation energy", "method": {"name": "r²SCAN+rVV10", "program": "our DFT code"}, "notes": ["A learned potential took the relaxation's first steps, and DFT finished it. No distortion of lower symmetry was looked for, except any that an order of spins or orbitals brings, so the crystal may be unstable against one.", "The hull is built from a list of measured and predicted phases of these elements, in the same method. Most of those were relaxed by a learned potential and then loosely by DFT, which in a few left the potential's cell as it was.", "A label such as Te1 counts that element's sites, in the structure's order.", "The formation energy is relative to fcc Sr (ferromagnetic in r²SCAN+rVV10, unlike the real metal; the moments lower that metal by about 8 meV per Sr atom), rhombohedral Sb and trigonal Te.", "Our list of phases has no other structure of this formula, so none was compared.", "Without spin–orbit coupling, a narrow gap in r²SCAN+rVV10 of a compound of Sb, Te, Hg or Tl can be too wide as well as too narrow.", "With spin–orbit coupling a gap in r²SCAN+rVV10 is usually too narrow, so it needn't be nearer the real one than the gap without."], "caution": "Some of these results are doubtful; see the notes after them.", "values": {"formation_energy_eV_per_atom": -0.59, "energy_above_hull_meV_per_atom": 84, "cohesive_energy_eV_per_atom": 3.1, "band_gap_eV": 0.33, "gap_is_direct": true, "least_direct_gap_eV": 0.33, "density_g_per_cm3": 5.86, "volume_Å3_per_atom": 34.04, "magnetic_order": "none", "formation_energy_with_spin_orbit_eV_per_atom": -0.58, "band_gap_with_spin_orbit_eV": 0.0, "states_at_fermi_level_with_spin_orbit_per_eV_per_atom": 0.003, "dimensions_of_bonding": 3, "is_polar": false, "nearest_neighbours_Å": {"Sb–Te": 2.98, "Sr–Te": 3.23}, "neighbours": {"Sr": "8 Te (2 at 3.23, 4 at 3.44 and 2 at 4.10 Å) [1 more Te at 4.80 Å]", "Sb": "6 Te at 2.98 to 3.10 Å [SbTe₆ octahedron, angles 86 to 94°]", "Te1": "4 Sb at 3.10 Å and 2 Sr at 4.10 Å", "Te2": "2 Sb at 2.98 Å and 2 Sr at 3.23 Å", "Te3": "3 Sb (2 at 3.04 and 1 at 3.08 Å) and 2 Sr at 3.44 Å"}, "lowest_mixture_of_other_formulas": [{"formula": "Sb2Te3", "space_group": "R-3m", "share_of_atoms": 0.714, "formation_energy_eV_per_atom": -0.128, "structure_is_from": "the Materials Project"}, {"formula": "SrTe", "space_group": "Fm-3m", "share_of_atoms": 0.286, "formation_energy_eV_per_atom": -2.04, "structure_is_from": "the Materials Project"}], "energy_above_that_mixture_meV_per_atom": 84}, "structure": {"cell": {"a": 4.39, "b": 14.33, "c": 15.15}, "sites": [["Sr", "4c", 0, 0.1103, 0.25], ["Sb", "8f", 0, 0.3655, 0.0685], ["Te", "4a", 0, 0, 0], ["Te", "4c", 0, 0.4453, 0.25], ["Te", "8f", 0, 0.2728, 0.615]], "relaxed_in": "r²SCAN+rVV10", "before_relaxation": {"source": "a calculated one from the Alexandria database", "space_group": "Cmcm", "cell": {"a": 4.435, "b": 14.493, "c": 15.31}, "sites": [["Sr", "4c", 0, 0.1107, 0.25], ["Sb", "8f", 0, 0.3659, 0.0691], ["Te", "4a", 0, 0, 0], ["Te", "4c", 0, 0.4473, 0.25], ["Te", "8f", 0, 0.2727, 0.6139]]}}, "notes_on_the_results": {"notes": ["The values with spin–orbit coupling rest on a further run, with no atom moved. All the others leave it out. In our tests on six compounds, our DFT code and VASP differed by 0.01 eV per atom on average in the coupling's effect on the formation energy. The states at the Fermi level that it has with the coupling are averaged over about 0.1 eV, and the mesh of k-points doesn't resolve so few.", "With a gap as narrow as this crystal's, r²SCAN+rVV10 can put the wrong valley lowest, as it does in Ge.", "Through its 8 Te, Sr shares faces with 2 Sr, edges with 10 Sb, and corners with 2 Sr and 4 Sb. Through its 6 Te, Sb shares edges with 5 Sr and 5 Sb, and corners with 2 Sr and 3 Sb (Sb–Te–Sb 135 to 180°).", "No moments survive from a start with parallel spins.", "The band gap is direct, at the zone-boundary point k = (0, 1, 0). Here k is in the reciprocal axes of the conventional cell.", "With spin–orbit coupling any gap is at most 0.02 eV."], "on_the_method": {"known_error": "On compounds with a large volume per atom in our tests, it missed measured formation enthalpies by 0.06 eV per atom and volumes by 1.7% on average. Its competing phases and elements may have used any of our builds. Put on one zero, their energies agreed within 0.13 meV per atom in nine of ten, but about one magnetic run in fifty ended in another state."}}, "run_times": {"relaxation_and_ground_state": ["The learned potential PET-MAD, first guess at the structure, which DFT may not use (14 atoms): 14 s on 4 vCPUs (AMD EPYC).", "Our DFT code, r²SCAN+rVV10 single point, 5 runs (14 atoms): from 14 s (24 k-points, light settings) to 28 s (24 k-points, spin-polarised) on 4 vCPUs (AMD EPYC), summing to 1.7 min.", "Our DFT code, r²SCAN+rVV10 relaxation (14 atoms, 48 k-points, 6 steps): 14 s on 16 vCPUs (AMD EPYC).", "Our DFT code, r²SCAN+rVV10 single point with band energies, 2 runs (14 atoms, 48 k-points): 8 s (bands at 15 k-points) and 18 s (bands at 70 k-points) on 16 vCPUs (AMD EPYC).", "Our DFT code, r²SCAN+rVV10 single point with band energies (14 atoms, 48 k-points, bands at 4 k-points): 19 s on 4 vCPUs (AMD EPYC).", "Our DFT code, r²SCAN+rVV10+SOC single point with band energies (14 atoms, 24 k-points, bands at 9 k-points): 19 s on 16 vCPUs (AMD EPYC).", "Our DFT code, r²SCAN+rVV10+SOC single point with density of states (14 atoms, 40 k-points, 320-point k-mesh for the density of states): 4.8 min on 16 vCPUs (AMD EPYC).", "Together these used 1.7 vCPU-hours."]}}